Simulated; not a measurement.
{"formula": "TlPdBr3", "space_group": "C2/c", "property": "band gap", "method": {"name": "HSE06, without phonons or spin–orbit coupling, but for the values that name the coupling", "program": "dft", "known_error": "In our tests on nine compounds of Pd, Pt or Ir without moments, none an oxide, fluoride or chloride, HSE06 missed the measured gap by 0.3 eV on average, either way."}, "notes": ["HSE06's band edges were sought on its k-mesh, at points where the ground state's bands lie at or near their edges, and where its own levels pointed to a narrower gap. So a place that symmetry doesn't fix is usually taken from those bands, and is only rough.", "The change that spin–orbit coupling makes to the gap is from HSE06 made self-consistent with it.", "In our tests on five halides of Tl or Pb, HSE06's gap with the coupling was 0.4 to 1.0 eV narrower than the measured one.", "Coordinates of k are in the reciprocal axes of the conventional cell."], "structure": {"cell": {"a": 7.201, "b": 11.504, "c": 7.234, "beta": 90.13}, "sites": [["Tl", "4e", 0, 0.3429, 0.25], ["Pd", "4a", 0, 0, 0], ["Br", "4e", 0, 0.8561, 0.25], ["Br", "8f", 0.2202, 0.4123, 0.6331]], "relaxed_in": "r²SCAN+rVV10", "starting_structure": "a calculated one from the Alexandria database"}, "values": {"band_gap_eV": 1.73, "gap_type": "indirect", "valence_top_at": "zone-boundary point k = (0.5, 0.5, 0)", "conduction_bottom_at": "near k = (0.2, 1, 0.41)", "least_direct_gap_eV": 1.87, "least_direct_gap_at": "zone-boundary point k = (0, 1, 0)", "band_gap_with_spin_orbit_eV": 1.7, "least_direct_gap_with_spin_orbit_eV": 1.85}, "ground_state": {"method": "r²SCAN+rVV10", "program": "dft", "energy_above_hull_meV_per_atom": 27, "band_gap_eV": 0.74, "band_gap_with_spin_orbit_eV": 0.71, "magnetic_order": "none"}, "notes_on_the_results": {"notes": ["The remaining notes are on the crystal's structure and ground state.", "The crystal's relaxation began in space group P-1 with 10 atoms in the primitive cell, and ended within 0.03 Å of the higher symmetry of space group C2/c."]}, "run_times": {"this_property": ["HSE06 single point with band energies, 2 runs (10 atoms): 25 s (18 k-points, bands at 4 k-points) and 31 s (48 k-points, bands at 6 k-points) on 16 vCPUs (Intel Xeon).", "HSE06+SOC single point with band energies (10 atoms, 18 k-points, bands at 4 k-points): 2.2 min on 16 vCPUs (Intel Xeon).", "Together these used 50 vCPU-minutes."]}}